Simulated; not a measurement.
{"fragment": "C2H5", "formula": "C2H5", "face": "Al₃Ti(110)", "about": "Part of a network of reactions for the thermal atomic layer deposition of Al3Ti on itself. The slab was cut from the crystal at rev-vdW-DF2's lattice (a = 3.833, c = 8.610 Å), and is 8.1 Å thick, with its lowest 57% of atoms held and Al outermost. In rev-vdW-DF2 it had the lowest surface energy of 23 endings of 9 low-index faces that aren't polar, each in its smallest cell, at chemical potentials midway between those of the film's equilibria with its two neighbouring solids. In rev-vdW-DF2's tests of this slab with Cl, CO and an adatom, a finer k-mesh than the energies' moved an energy of adsorption by up to 0.03 eV (1.9%), a wider cell (where the site was the same) by 0.007 eV (0.5%), and more held layers by 0.07 eV (4.5%), where the percentages are of those energies' mean size.", "method": "Plane-wave PAW DFT. rev-vdW-DF2 made the structures and vibrations, from starts that learned potentials proposed, and r²SCAN+rVV10, optB88-vdW and RPBE are single points on those structures. optB88-vdW is close kin to rev-vdW-DF2, so their agreement shows little, and RPBE has no dispersion, so it binds large fragments too weakly. A star marks what is adsorbed. Each fragment is alone in its cell on a clean face, where a film that grows is crowded and rough. Energies are electronic, with no zero-point energy unless they say so. The slab is Al66Ti18, with its lowest 48 atoms held, in a cell of 1.40 nm² by 25 Å, with a dipole correction. Its k-mesh is 2×2 shifted for structures and 3×3 shifted for energies, which are extrapolated from a Gaussian smearing of 0.2 eV. Each energy had a search for lower electronic states. rev-vdW-DF2's also tested for a magnet, and the other methods have spin only where it found one. Free molecules and solids were relaxed in rev-vdW-DF2 too, in cells and meshes of their own, and each method has one cutoff for them and the slab. Atoms count as bonded within 1.22 times the sum of their covalent radii plus 0.1 Å, and hollows of different stacking aren't told apart. Wavenumbers are with the slab held still, so by the reduced mass the stretch of a bond to one of its atoms is too low, by up to about half where that atom is much the lighter.", "search": "The learned potential PET-MAD relaxed 40 starts, which were made by docking it at random sites. It then tried 16 changes to the lowest. Another learned potential relaxed 96 more starts. DFT relaxed 5 of the proposed structures.", "known_errors": ["Against 9 binding energies of H, O and small molecules on Ru, Rh and Ir, derived from measurements, the mean absolute error was 0.33 eV (29% of the mean size) in rev-vdW-DF2, 0.49 (43%) in r²SCAN+rVV10, 0.33 (29%) in optB88-vdW and 0.29 (25%) in RPBE. In rev-vdW-DF2, all of them were too strong. RPBE's error is mostly that of NH₃ and two alkanes, which it binds too weakly or not at all. In rev-vdW-DF2, 7 differences between them of over 0.2 eV (0.61 on average) were 25% off, and 100% had the right sign. So rev-vdW-DF2 missed our pass mark (0.2 eV and 25%, with differences under 50% off and 85% right in sign). Trends between faces are barely tested. No measured case had a halogen, a precursor or a large ligand, or was on Mo or a compound.", "A random 75 early fragments were searched again, about three times as hard and from another seed. In rev-vdW-DF2 that found a state over 0.1 eV lower (3% of a mean formation energy) in 6 of them, by at most 0.8 eV. The larger ones among them had had about 50 to 65 starts on PET-MAD, where later ones have 112."], "first_starts_that_became_something_else_on_PET-MAD": {"C2H4* + H*": 1}, "formation_energy_eV": {"reaction": "2 CH4(g) → C2H5* + 1.5 H2(g)", "rev-vdW-DF2": 1.19, "r²SCAN+rVV10": 1.36, "optB88-vdW": 1.12, "RPBE": 1.68, "range": "0.56 eV, 42% of their mean size (0.24 eV without RPBE)", "signs": "agree"}, "in_rev-vdW-DF2": {"bonded": "C to 1 Al", "bonds_to_the_slab_Å": {"C1–Al(s)": [2.02]}, "own_bonds_Å": {"C1–H2": 1.1, "C1–H3": 1.11, "C1–C4": 1.53, "C4–H5": 1.1, "C4–H6": 1.11, "C4–H7": 1.1}, "bader_charge_e": -0.7, "bader_charges_e": {"C1": -0.61, "H2": -0.02, "H3": -0.02, "C4": 0.03, "H5": -0.02, "H6": -0.04, "H7": -0.01}, "work_function_eV": {"clean": 4.3, "with_it": 4.35}, "largest_move_of_a_slab_atom_Å": 0.29, "structure_Å": "C1 0.00 0.00 2.31; H2 0.22 -1.04 2.62; H3 0.88 0.60 2.61; C4 -1.26 0.52 3.01; H5 -1.49 1.55 2.72; H6 -2.15 -0.09 2.75; H7 -1.17 0.49 4.11; Al(s) -0.03 -0.01 0.29"}, "run_times": ["a search for a fragment's poses with the learned potential PET-MAD (91 atoms): 282 s on 16 vCPUs (Intel Xeon).", "relaxations with a learned potential, and not DFT (91 atoms): 11 s on one shared H100.", "rev-vdW-DF2 relaxation of a slab, 6 runs (84 to 91 atoms): 22 to 477 s each on 16 vCPUs (AMD EPYC, Intel Xeon).", "rev-vdW-DF2 single point on a slab, with a search for lower electronic states, 3 runs (84 to 91 atoms): 16 to 228 s each on 16 vCPUs (AMD EPYC).", "r²SCAN+rVV10 single point on a slab, with a search for lower electronic states, 2 runs (84 to 91 atoms): 87 to 225 s each on 16 vCPUs (AMD EPYC, Intel Xeon).", "optB88-vdW single point on a slab, with a search for lower electronic states, 2 runs (84 to 91 atoms): 23 to 61 s each on 16 vCPUs (AMD EPYC).", "RPBE single point on a slab, with a search for lower electronic states, 2 runs (84 to 91 atoms): 21 to 50 s each on 16 vCPUs (AMD EPYC, Intel Xeon).", "rev-vdW-DF2 force constants of an adsorbate by finite differences in the DFT code, 2 runs (91 atoms): 215 to 350 s each on 16 vCPUs (AMD EPYC)."]}